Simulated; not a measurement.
{"formula": "YCoBC", "space_group": "P4/nmm", "property": "relaxed structure and formation energy", "method": {"name": "r²SCAN", "program": "dft", "known_error": "On magnetic metals in our tests, it missed measured formation enthalpies by 0.08 eV per atom and volumes by 2% on average. Its competing phases and elements may have used any of our builds. Put on one zero, their energies agreed within 0.13 meV per atom in nine of ten, but about one magnetic run in fifty ended in another state."}, "notes": ["A learned potential took the relaxation's first steps, and DFT finished it. No distortion of lower symmetry was looked for, except any that an order of spins or orbitals brings, so the crystal may be unstable against one.", "The hull is built from a list of measured and predicted phases of these elements, in the same method. Most of those were relaxed by a learned potential and then loosely by DFT, which in a few left the potential's cell as it was.", "In our tests the cohesive energies of 22 transition metals missed by 0.4 eV per atom on average, and a compound carries its elements' errors in proportion.", "The states at the Fermi level are averaged over about 0.1 eV.", "Our list of phases has no other structure of this formula, so none was compared.", "r²SCAN puts the magnetic metals Cr, Fe and Co too low in energy beside many of their compounds, so one that has been made can seem unstable, most of all where that element is among its competing phases. In our tests, the formation energies of CoSb, Co₂P, Zr₂Co, HfCo₂, FeGe, FeSi and Cr₃Si lay about 0.1 to 0.2 eV per atom above measured ones, but those of Pt's alloys with Cr or Fe (CrPt₃, FePt, FePt₃ and Fe₃Pt) lay about as far below.", "r²SCAN can give a metal moments that are too large, or that the real one lacks, and can choose the wrong order."], "values": {"formation_energy_eV_per_atom": -0.44, "energy_above_hull_meV_per_atom": 61, "cohesive_energy_eV_per_atom": 6.1, "band_gap_eV": 0.0, "states_at_fermi_level_per_eV_per_atom": 0.52, "unenhanced_sommerfeld_coefficient_mJ_per_K2_per_mol_of_atoms": 1.23, "density_g_per_cm3": 5.84, "volume_Å3_per_atom": 12.12, "magnetic_order": "antiferromagnetic", "kind_of_order_is_decided_in_this_method": true, "net_moment_μB_per_formula_unit": 0.0, "dimensions_of_bonding": 3, "is_polar": false, "nearest_neighbours_Å": {"B–C": 1.49, "Co–B": 2.14, "Y–C": 2.45}, "neighbours": {"Y": "5 C (1 at 2.45 and 4 at 2.50 Å), 4 B at 2.87 Å, 4 Co at 3.16 Å and 8 Y (4 at 3.53 and 4 at 3.56 Å)", "Co": "4 B at 2.14 Å, 4 Co at 2.50 Å and 4 Y at 3.16 Å [CoB₄ tetrahedron]", "B": "1 C at 1.49 Å and 4 Co at 2.14 Å", "C": "1 B at 1.49 Å and 5 Y (1 at 2.45 and 4 at 2.50 Å)"}, "lowest_mixture_of_other_formulas": [{"formula": "YCo2B2", "space_group": "I4/mmm", "share_of_atoms": 0.433, "formation_energy_eV_per_atom": -0.526, "structure_is_from": "the Materials Project"}, {"formula": "YCoC2", "space_group": "Cc", "share_of_atoms": 0.308, "formation_energy_eV_per_atom": -0.387, "structure_is_by_analogy": true}, {"formula": "Y4B3C4", "space_group": "P-1", "share_of_atoms": 0.211, "formation_energy_eV_per_atom": -0.607, "structure_is_by_analogy": true}, {"formula": "YB2C2", "space_group": "P4/mbm", "share_of_atoms": 0.048, "formation_energy_eV_per_atom": -0.537, "structure_is_from": "the Materials Project"}], "energy_above_that_mixture_meV_per_atom": 61}, "structure": {"origin_choice": 2, "cell": {"a": 3.532, "c": 7.772}, "sites": [["Y", "2c", 0.25, 0.25, 0.337], ["Co", "2a", 0.75, 0.25, 0], ["B", "2c", 0.25, 0.25, 0.8443], ["C", "2c", 0.25, 0.25, 0.6525]], "relaxed_in": "r²SCAN", "before_relaxation": {"source": "a calculated one from the Alexandria database", "space_group": "P4/nmm", "origin_choice": 2, "cell": {"a": 3.557, "c": 7.667}, "sites": [["Y", "2c", 0.25, 0.25, 0.3343], ["Co", "2a", 0.75, 0.25, 0], ["B", "2c", 0.25, 0.25, 0.8515], ["C", "2c", 0.25, 0.25, 0.6544]]}}, "notes_on_the_results": {"notes": ["Through its 5 C, Y shares edges with 8 Y, and corners with 4 Y (Y–C–Y 176°). That count leaves out Co and B.", "The formation energy is relative to hcp Y (ferromagnetic in r²SCAN, unlike the real metal; the moments lower that metal by about 40 meV per Y atom), ferromagnetic fcc Co (lower in r²SCAN than its usual form), α-rhombohedral B and graphite."]}, "run_times": {"relaxation_and_ground_state": ["The learned potential PET-OMat, first guess at the structure, which DFT may not use (8 atoms): 8 s on 4 vCPUs (AMD EPYC).", "r²SCAN single point, 6 runs: from 5 s (8 atoms, 100 k-points, spin-polarised) to 24 s (16 atoms, 256 k-points, spin-polarised, light settings) on 4 vCPUs (AMD EPYC), summing to 80 s.", "r²SCAN single point, 7 runs (spin-polarised): from 9 s (16 atoms, 243 k-points, light settings) to 27 s (32 atoms, 128 k-points, light settings) on 16 vCPUs (AMD EPYC), summing to 1.9 min.", "r²SCAN relaxation, 4 runs (spin-polarised): from 10 s (8 atoms, 384 k-points, 5 steps) to 34 s (16 atoms, 243 k-points, 7 steps) on 16 vCPUs (AMD EPYC), summing to 90 s.", "r²SCAN single point, 2 runs (spin-polarised, light settings): 2.9 min (8 atoms, 486 k-points) and 3.9 min (16 atoms, 256 k-points) on 4 vCPUs (AMD EPYC).", "r²SCAN single point with band energies (16 atoms, 484 k-points, bands at 130 k-points, spin-polarised): 21 s on 16 vCPUs (AMD EPYC).", "Together these used 93 vCPU-minutes."]}}